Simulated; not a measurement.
{"formula": "Tl3Pm2HoSe6", "space_group": "C2/m", "property": "refractive index and optical absorption", "method": {"name": "r²SCAN+rVV10 by independent particles, moved to HSE06's gap, without excitons, local fields, phonons or spin–orbit coupling", "program": "our DFT code", "known_error": "We have no test with 4f electrons held in the core, and in our tests on 54 other crystals with direct gaps over 1.2 eV, it missed the refractive index measured below the gap by 3% on average."}, "notes": ["If p, d or f levels of Tl form a band edge, spin–orbit coupling mixes them, which can brighten a weak or forbidden transition, though not one that parity forbids. The 4f electrons of Pm and Ho are held in the core, so every transition from or to them is missing, and the real crystal can absorb light below these onsets.", "The onsets share the error of HSE06's gap. In our tests on six semiconductors with 4f electrons in the core, HSE06's gap was narrower than the measured one, mostly an edge of absorption, by 0.35 eV on average and by up to 0.6.", "Coordinates of k are in the reciprocal axes of the conventional cell.", "The remaining notes are on the crystal's structure and ground state.", "Pm and Ho are calculated as trivalent, with their 4f electrons held in the core, so those moments and levels are left out. Their PAW files are pslibrary's, regenerated with an added f projector that was set by agreement with VASP.", "The gap in r²SCAN+rVV10 is typically 20 to 30% too narrow, by our tests.", "The ground state's values with spin–orbit coupling are our DFT code's without it, plus the changes that VASP finds in r²SCAN, since our DFT code can't add it with our PAW files that hold 4f electrons in the core."], "caution": "Some of these results are doubtful; see the notes after them.", "values": {"refractive_index_at_long_wavelengths": 2.74, "electronic_permittivity": 7.53, "refractive_index_at_589_nm": 3.02, "refractive_index_at_589_nm_by_polarisation": {"along b": 2.99, "along a": 2.99, "perpendicular to the ab plane": 3.07}, "birefringence_at_long_wavelengths": 0.065, "birefringence_at_589_nm": 0.084, "abbe_number": null, "onset_of_direct_absorption_at_1_per_μm_eV": 2.69, "onset_above_band_gap_eV": 1.02, "onset_of_direct_absorption_at_10_per_μm_eV": 3.42, "direct_absorption_at_589_nm_per_μm": 0, "efficiency_of_an_ideal_solar_cell_0.5_μm_thick_by_direct_absorption_percent": 5.2}, "structure": {"cell": {"a": 7.277, "b": 12.599, "c": 8.053, "beta": 107.52}, "sites": [["Tl", "2a", 0, 0, 0], ["Tl", "4g", 0, 0.3314, 0], ["Pm", "4h", 0, 0.1665, 0.5], ["Ho", "2d", 0, 0.5, 0.5], ["Se", "4i", 0.2452, 0, 0.7111], ["Se", "8j", 0.232, 0.3375, 0.7087]], "relaxed_in": "r²SCAN+rVV10", "starting_structure": "a calculated one from the Alexandria database"}, "ground_state": {"method": "r²SCAN+rVV10", "program": "our DFT code", "energy_above_hull_meV_per_atom": 2, "magnetic_order_without_4f_moments": "none"}, "notes_on_the_results": {"notes": ["Every transition is moved up by 0.28 eV, which makes the least direct gap 2.24 eV, as in HSE06. The band gap in HSE06 is 1.67 eV, and without phonons nothing is absorbed between the two.", "The transition across r²SCAN+rVV10's least direct gap, at the zone-boundary point k = (0, 0, 0.5), is weak: its Kane energy 2|p|²/m is 0.16 eV, as a mean over polarisations. The first transition at that point whose mean Kane energy is 1 eV or more lies 1.14 eV higher.", "Direct absorption that is under 1 per μm, but can still matter in a thick piece, begins at the least direct gap of 2.24 eV.", "The polarisations' onsets lie close together: their spread, from where one reaches 1 per μm to where all do, is 0.07 eV.", "Up to 9 eV, the mean ε₂, smoothed by 0.1 eV, has peaks of 13 at 3.8 eV, 15 at 4.7 eV and 3.3 at 8.1 eV.", "The mean index rises by 0.2719 from 656 to 486 nm, for an Abbe number of 7.4, which doesn't count, since the crystal absorbs at or near those wavelengths.", "Sunlight (AM1.5G) offers 23.2 mA/cm² above the band gap of 1.67 eV, of which a film 500 nm thick on a mirror, with no reflection at its front, absorbs 4.3 by direct transitions. With only the radiative loss of a perfect absorber with that gap, a film's efficiency would be 5.2%. With so indirect a gap a real film also absorbs with a phonon's help, as silicon does, and could be far more efficient.", "Spin–orbit coupling, which is left out, narrows the least direct gap by an estimated 0.17 eV, and may move the onsets by as much. The absorption at 589 nm could then be much stronger."]}, "run_times": {"this_property": ["Our DFT code, HSE06 single point with band energies (12 atoms, 45 k-points, bands at 7 k-points): 6.5 min on 16 vCPUs (Intel Xeon).", "Our DFT code, r²SCAN+rVV10 single point with independent-particle optics (12 atoms, 48 k-points, 162 bands, k·p interpolation between the k-points): 3.1 min on 4 vCPUs (Intel Xeon).", "Our DFT code, r²SCAN+rVV10 single point with independent-particle optics (12 atoms, 48 k-points, 1 k-point for the optics, 38 empty bands): 59 s on 4 vCPUs (Intel Xeon).", "Together these used 2.0 vCPU-hours."]}}